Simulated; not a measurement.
{"formula": "Ce2ON", "space_group": "R-3m", "property": "band gap", "method": {"name": "HSE06, without phonons or spin–orbit coupling", "program": "dft", "known_error": "In our tests HSE06 left no gap in two magnets that are measured to have one of about 1 eV or more."}, "notes": ["The calculation keeps the crystal's symmetry, so it could miss a gap that needs orbitals or charges to order, or atoms to pair.", "The remaining notes are on the crystal's structure and ground state.", "r²SCAN leaves the 4f electron of trivalent Ce at the Fermi level, which can make an insulator a metal. A partly filled 4f shell has several states in r²SCAN, and a calculation can end in one that is up to 0.1 eV per atom above the lowest.", "r²SCAN can give a metal moments that are too large, or that the real one lacks, and can choose the wrong order."], "values": {"band_gap_eV": 0.0, "sizes_of_the_largest_moments_within_atomic_spheres_μB": {"Ce": 0.92}}, "structure": {"cell": {"a": 3.575, "c": 17.505}, "sites": [["Ce", "6c", 0, 0, 0.2485], ["O", "3a", 0, 0, 0], ["N", "3b", 0, 0, 0.5]], "relaxed_in": "r²SCAN", "starting_structure": "a calculated one from the Alexandria database"}, "ground_state": {"method": "r²SCAN", "program": "dft", "energy_above_hull_meV_per_atom": 0, "band_gap_eV": 0.0, "magnetic_order": "antiferromagnetic"}, "run_times": {"this_property": ["HSE06 single point with band energies, 2 runs (8 atoms, 128 k-points, bands at 6 k-points, spin-polarised): 7.7 to 11 min each on 16 vCPUs (Intel Xeon).", "PBEsol+U single point, 2 runs (8 atoms, 16 k-points, spin-polarised): 15 to 23 s each on 4 vCPUs (Intel Xeon).", "PBEsol+U search for the lowest filling of the orbitals (8 atoms, 16 k-points, spin-polarised, light settings): 31 s on 4 vCPUs (Intel Xeon).", "Together these used 5.2 vCPU-hours."]}}